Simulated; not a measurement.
{"formula": "TbVB4", "space_group": "Pbam", "property": "relaxed structure and formation energy", "method": {"name": "r²SCAN", "program": "our DFT code", "known_error": "On compounds of trivalent lanthanides with 4f in the core in our tests, it missed measured volumes by 1.5% and five formation enthalpies by 0.1 eV per atom on average. Its competing phases and elements may have used one too. Put on one zero, their energies agreed within 0.13 meV per atom in nine of ten, but about one magnetic run in fifty ended in another state."}, "notes": ["A learned potential took the relaxation's first steps, and DFT finished it. No distortion of lower symmetry was looked for, except any that an order of spins or orbitals brings, so the crystal may be unstable against one.", "The hull is built from a list of measured and predicted phases of these elements, in the same method. Most of those were relaxed by a learned potential and then loosely by DFT, which in a few left the potential's cell as it was.", "The states at the Fermi level are averaged over about 0.1 eV.", "A label such as B1 counts that element's sites, in the structure's order.", "Our list of phases has no other structure of this formula, so none was compared.", "Tb is calculated as trivalent, with its 4f electrons held in the core, so their moment and levels are left out. Its PAW file is pslibrary's, regenerated with an added f projector that was set by agreement with VASP.", "Holding 4f in the core leaves false steps in formation energy from one lanthanide to the next. The energy above the hull mostly cancels these steps. A frozen 4f shell overstates the lanthanides' contraction. In our r²SCAN tests against measured cells, insulators' volumes were typically 2% too large with Pr or Nd and 1 to 2% too small with Dy to Tm, against 0.5% too large with Y, La or Lu."], "structure": {"cell": {"a": 6.011, "b": 11.636, "c": 3.45}, "sites": [["Tb", "4g", 0.1238, 0.1515, 0], ["V", "4g", 0.1264, 0.4175, 0], ["B", "4h", 0.0235, 0.6915, 0.5], ["B", "4h", 0.1143, 0.5471, 0.5], ["B", "4h", 0.1368, 0.9674, 0.5], ["B", "4h", 0.2153, 0.8148, 0.5]], "relaxed_in": "r²SCAN", "before_relaxation": {"source": "a calculated one from the Materials Project", "space_group": "Pbam", "cell": {"a": 6.014, "b": 11.644, "c": 3.452}, "sites": [["Tb", "4g", 0.124, 0.1515, 0], ["V", "4g", 0.1268, 0.4172, 0], ["B", "4h", 0.0233, 0.6916, 0.5], ["B", "4h", 0.1144, 0.5472, 0.5], ["B", "4h", 0.1368, 0.9675, 0.5], ["B", "4h", 0.2148, 0.8147, 0.5]]}}, "values": {"formation_energy_eV_per_atom": -0.771, "energy_above_hull_meV_per_atom": 0, "band_gap_eV": 0.0, "states_at_fermi_level_per_eV_per_atom": 0.18, "unenhanced_sommerfeld_coefficient_mJ_per_K2_per_mol_of_atoms": 0.42, "density_g_per_cm3": 6.97, "volume_Å3_per_atom": 10.06, "magnetic_order_without_4f_moments": "none", "dimensions_of_bonding": 3, "is_polar": false, "nearest_neighbours_Å": {"B–B": 1.76, "V–B": 2.29, "Tb–B": 2.63}, "neighbours": {"Tb": "14 B at 2.63 to 2.77 Å, 4 V at 3.09 to 3.13 Å and 5 Tb (2 at 3.45, 2 at 3.78 and 1 at 3.83 Å)", "V": "10 B at 2.29 to 2.32 Å, 1 V at 2.45 Å and 4 Tb at 3.09 to 3.13 Å", "B1": "3 B (1 at 1.77, 1 at 1.84 and 1 at 1.85 Å), 2 V at 2.32 Å and 4 Tb (2 at 2.66 and 2 at 2.77 Å)", "B2": "3 B (2 at 1.76 and 1 at 1.77 Å), 4 V at 2.29 Å and 2 Tb at 2.63 Å", "B3": "3 B (1 at 1.76, 1 at 1.81 and 1 at 1.84 Å), 2 V at 2.31 Å and 4 Tb (2 at 2.71 and 2 at 2.75 Å)", "B4": "3 B (2 at 1.84 and 1 at 1.85 Å), 2 V at 2.30 Å and 4 Tb (2 at 2.70 and 2 at 2.74 Å)"}, "lowest_mixture_of_other_formulas": [{"formula": "Tb2B5", "space_group": "P2_1/c", "share_of_atoms": 0.389, "formation_energy_eV_per_atom": -0.677, "structure_is_by_analogy": true}, {"formula": "VB", "space_group": "Cmcm", "share_of_atoms": 0.333, "formation_energy_eV_per_atom": -0.917, "structure_is_from": "the Materials Project"}, {"formula": "TbB4", "space_group": "P4/mbm", "share_of_atoms": 0.278, "formation_energy_eV_per_atom": -0.677, "structure_is_from": "the Materials Project"}], "energy_above_that_mixture_meV_per_atom": -14}, "notes_on_the_results": {"notes": ["The formation energy is relative to hcp Tb (taken without spin, though weak 5d moments would lower it by about 20 meV per atom), bcc V and α-rhombohedral B.", "The relaxed crystal is itself among the listed phases, one from the Materials Project, and the Materials Project or the COD lists a sample in its space group.", "No lower state came from starting with parallel or opposed spins."]}, "run_times": {"relaxation_and_ground_state": ["The learned potential PET-OMat, first guess at the structure, which DFT may not use (24 atoms): 11 s on 4 vCPUs (AMD EPYC).", "Our DFT code, r²SCAN single point, 3 runs (24 atoms): from 17 s (144 k-points, light settings) to 20 s (48 k-points, spin-polarised) on 4 vCPUs (AMD EPYC), summing to 56 s.", "Our DFT code, r²SCAN single point, 9 runs: from 7 s (24 atoms, 150 k-points, spin-polarised, light settings) to 35 s (48 atoms, 72 k-points, spin-polarised, light settings) on 16 vCPUs (AMD EPYC), summing to 2.4 min.", "Our DFT code, r²SCAN relaxation (24 atoms, 180 k-points, 5 steps): 13 s on 16 vCPUs (AMD EPYC).", "Our DFT code, r²SCAN single point with band energies, 4 runs (24 atoms, 180 k-points): from 9 s (bands at 10 k-points) to 28 s (bands at 529 k-points) on 16 vCPUs (AMD EPYC), summing to 64 s.", "Together these used 64 vCPU-minutes."]}}